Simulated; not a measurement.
{"formula": "Na2LiIrO4", "space_group": "P2/m", "property": "lattice thermal conductivity", "of": {"temperature_K": 600}, "method": {"name": "the phonons' Boltzmann equation with three-phonon, four-phonon and isotope scattering but none by spins, and wave-like tunnelling between branches, on forces from r²SCAN", "program": "The DFT code, phono3py 4.13 and FourPhonon 1.3, with our own scripts for the force constants", "known_error": "In our test of r²SCAN near 300 K on 7 crystals with such strongly damped phonons, it was typically a factor of 1.4 from the measured value, and mostly too low. None of those was a metal or a magnet, or held hydrogen."}, "notes": ["Na and Li are ordered here on sites with like surroundings, over which a real sample may mix them at random. The conductivity is the ordered model's. Scattering by disorder is left out, so the disordered alloy's may be several times lower, above all where it mixes unlike masses.", "The conductivity is a mean over directions, for the perfect lattice as it is at 0 K, whether or not that survives to this temperature.", "The force constants were fitted to the forces in 86 randomly displaced supercells, with Born charges found by perturbation theory with PBEsol+U, on the crystal as relaxed in that, with a U of 2.5 eV on Ir.", "The forces are those of the antiferromagnetic state that was calculated, at 0 K. Heat that the spins carry is left out, and so is their scattering of phonons. That scattering would lower the lattice's part, above all where the spins are disordered. In our test at 300 K, MnF₂, MnO and MnTe, and NiO and Fe₂O₃ with a U, came out at 0.7 to 1.4 times their measured conductivities, but Cr₂O₃ at 3.4 times.", "The strongest bonds set the cubic forces' share, which says little of a loosely held atom.", "The carriers' medians are weighted by the heat that each mode carries, and that of the free path needn't be the product of the other two. These medians follow whichever modes still carry the heat, so more scattering can raise them.", "The carriers' speed along a direction is only its part that way, and the figures that name no direction are of the mean.", "Branches are counted from the lowest at each wavevector.", "The phonons' mesh has 1,377 wavevectors, and a listed mode's share of the heat is that of all its equivalent wavevectors together. The modes nearest Γ also stand for the longer waves that the mesh misses, so their shares, and those of the lowest frequencies, depend on the mesh. The four-phonon rates are sampled at random, so the lifetime and share of a mode that is scattered mostly that way can be far off.", "Tunnelling between branches is in the conductivity, and is left out of the shares of the heat and of the medians.", "An element's sites are numbered in the order in which the structure lists them.", "The heat capacity and the diffusivity too are the vibrations' alone.", "Wavevectors q are in the reciprocal axes of the conventional cell.", "The values leave out spin–orbit coupling.", "The remaining notes are on the crystal's structure and ground state.", "With spin–orbit coupling a gap in r²SCAN is usually too narrow, so it needn't be nearer the real one than the gap without.", "The magnetic orders were compared without spin–orbit coupling, which is strong on Ir, and can change which is lowest.", "r²SCAN can choose the wrong magnetic order, or give one to a crystal that really has none."], "caution": "Some of these results are doubtful; see the notes after them.", "values": {"conductivity_W_per_m_K": 3.4, "conductivity_by_axis_W_per_m_K": {"a": 2.0, "b": 6.0, "c": 2.3}, "principal_conductivities_W_per_m_K": [1.6, 2.4, 6.0], "isotopically_pure_conductivity_W_per_m_K": 3.4, "conductivity_in_100_nm_grains_W_per_m_K": 3.0, "conductivity_by_axis_within_one_100_nm_grain_W_per_m_K": {"a": 1.8, "b": 5.5, "c": 1.9}, "frequency_below_which_heat_is_carried_in_100_nm_grains_cm-1": {"50%": 107, "90%": 487}, "percent_of_heat_by_the_lowest_three_branches_in_100_nm_grains": 73, "lattice_thermal_diffusivity_mm2_per_s": 0.92, "isochoric_heat_capacity_MJ_per_m3_K": 3.66, "heat_carriers": {"median_free_path_nm": 6.5, "median_speed_km_per_s": 3.0, "median_lifetime_ps": 2.1, "percent_of_heat_capacity_that_carries_half_the_heat": 2.4}, "heat_carriers_along_the_best_direction": {"median_speed_km_per_s": 2.7, "median_lifetime_ps": 1.8, "percent_of_heat_capacity_that_carries_half_the_heat": 2.3}, "heat_carriers_along_the_worst_direction": {"median_speed_km_per_s": 1.9, "median_lifetime_ps": 3.2, "percent_of_heat_capacity_that_carries_half_the_heat": 0.5}, "frequency_below_which_heat_is_carried_cm-1": {"50%": 101, "90%": 479}, "percent_of_heat_by_frequency_cm-1": {"0 to 100": 50, "100 to 200": 31, "200 to 300": 5, "300 to 400": 2, "400 to 500": 4, "500 to 600": 6, "over 600": 2}, "percent_of_heat_by_branch": {"1": 16, "2": 31, "3": 28, "4": 2, "5": 2, "6": 2, "7 to 24": 18}, "modes_that_carry_the_most_heat": [{"branch": 3, "at": "q = (0, 1/17, 0)", "equivalent_wavevectors": 2, "frequency_cm-1": 41, "speed_km_per_s": 6.4, "lifetime_ps": 16, "percent_of_heat": 2.6}, {"branch": 3, "at": "q = (0, 0, 1/9)", "equivalent_wavevectors": 2, "frequency_cm-1": 38, "speed_km_per_s": 5.3, "lifetime_ps": 15, "percent_of_heat": 1.9}, {"branch": 2, "at": "q = (0, 1/17, 1/9)", "equivalent_wavevectors": 4, "frequency_cm-1": 34, "speed_km_per_s": 3.6, "lifetime_ps": 19, "percent_of_heat": 1.8}, {"branch": 2, "at": "q = (1/9, 0, −1/9)", "equivalent_wavevectors": 2, "frequency_cm-1": 28, "speed_km_per_s": 3.2, "lifetime_ps": 35, "percent_of_heat": 1.6}, {"branch": 3, "at": "q = (1/9, 0, 0)", "equivalent_wavevectors": 2, "frequency_cm-1": 37, "speed_km_per_s": 4.8, "lifetime_ps": 9.0, "percent_of_heat": 1.0}, {"branch": 2, "at": "q = (1/9, 1/17, 0)", "equivalent_wavevectors": 4, "frequency_cm-1": 33, "speed_km_per_s": 3.4, "lifetime_ps": 10, "percent_of_heat": 0.9}, {"branch": 3, "at": "q = (1/9, 1/17, −1/9)", "equivalent_wavevectors": 4, "frequency_cm-1": 57, "speed_km_per_s": 5.2, "lifetime_ps": 4.4, "percent_of_heat": 0.9}, {"branch": 3, "at": "q = (1/9, 2/17, −1/9)", "equivalent_wavevectors": 4, "frequency_cm-1": 88, "speed_km_per_s": 5.8, "lifetime_ps": 4.1, "percent_of_heat": 0.8}], "heat_capacity_weighted_anharmonic_linewidth_percent_of_frequency": 7.4, "that_linewidth_without_four_phonon_scattering_percent": 2.8, "cubic_forces_at_classical_thermal_displacements_percent_of_harmonic": 25, "four_phonon_percent_of_heat_carrying_phonons_scattering": 20, "tunnelling_percent_of_conductivity": 12}, "structure": {"cell": {"a": 5.176, "b": 3.139, "c": 5.478, "beta": 108.05}, "sites": [["Na", "1a", 0, 0, 0], ["Na", "1e", 0.5, 0.5, 0], ["Li", "1f", 0, 0.5, 0.5], ["Ir", "1g", 0.5, 0, 0.5], ["O", "2m", 0.2659, 0, 0.7076], ["O", "2n", 0.2815, 0.5, 0.301]], "relaxed_in": "r²SCAN", "starting_structure": "a calculated one from the Alexandria database"}, "ground_state": {"method": "r²SCAN", "program": "dft", "energy_above_hull_meV_per_atom": 0, "magnetic_order": "antiferromagnetic"}, "notes_on_the_results": {"notes": ["The direction of the lowest principal value lies 26° from the normal to b and c.", "The conductivity would be 36% higher without four-phonon scattering, and 1% lower in the relaxation-time approximation.", "Our own correction for the longest sound waves, which phono3py's mesh samples poorly, gives 6% of the conductivity.", "The grains' walls are taken to scatter every phonon. The conductivity in grains includes 0.40 W/(m K) of tunnelling, which was calculated again with the walls' scattering added to the modes' widths. The values by axis within one grain include tunnelling.", "Tunnelling isn't calculated again for the mean values without four-phonon scattering and with one isotope of each element, but is held at 0.39 W/(m K).", "By the fitted force constants, the lowest optical mode at Γ is 153 cm⁻¹, moving the atoms mostly along b, with 84% of its kinetic energy on Na (81% on Na1) and 15% on Ir; and the lowest mode of the waves that double the cell, at q = (1/2, 0, 0), is 63 cm⁻¹, moving the atoms mostly along b, with 75% of its kinetic energy on Ir and 18% on O. A mode can be low because its atoms are heavy, so these shares needn't show which atom is held most loosely.", "At 600 K its phonons are strongly damped. Heat then also shifts their frequencies, which is left out, and can change the value by a third or more.", "A separate calculation of its harmonic spectrum, by frozen waves, found no imaginary mode at its own wavevectors.", "The remaining notes are on the crystal's structure and ground state.", "Without a U, the gap in r²SCAN of a compound with moments on an open d shell can be several times too narrow.", "By the formula's charges, its Ir has four 5d electrons, and in an octahedron spin–orbit coupling usually leaves such an ion with no moment (J = 0). So the real crystal may well have no moments on Ir, and no order of them. In our tests K₂OsBr₆ and Ba₂YIrO₆ kept their moments even with the coupling, though both are really non-magnetic (Warzanowski et al., doi:10.1103/PhysRevB.108.125120, 2023; and Hammerath et al., arXiv:1707.06027, 2017)."]}, "run_times": {"this_property": ["Drawing of randomly displaced supercells: 2 s on 4 vCPUs (Intel Xeon).", "r²SCAN single point, 90 runs (spin-polarised): from 8 s (48 atoms, 12 k-points) to 2.1 min (80 atoms, 3×3×3 k-mesh) on 16 vCPUs, summing to 38 min.", "PBEsol+U single point, 4 runs (16 atoms, spin-polarised): from 9 s (30 k-points, light settings) to 15 s (60 k-points) on 4 vCPUs (Intel Xeon), summing to 47 s.", "PBEsol+U single point, 2 runs (16 atoms, spin-polarised): 8 s (216 k-points) and 11 s (240 k-points) on 16 vCPUs (AMD EPYC).", "PBEsol+U search for the lowest filling of the orbitals, 2 runs (16 atoms, 18 k-points, spin-polarised, light settings): 10 to 17 s each on 4 vCPUs (Intel Xeon).", "PBEsol+U relaxation (16 atoms, 120 k-points, spin-polarised, 6 steps): 10 s on 16 vCPUs (AMD EPYC).", "PBEsol+U single point with band energies, 3 runs (16 atoms, 216 k-points, spin-polarised): from 6 s (bands at 11 k-points) to 13 s (bands at 218 k-points) on 16 vCPUs, summing to 29 s.", "PBEsol+U DFPT permittivity and Born charges with their ground state (16 atoms, 120 k-points, further k-points of its own for the field's response, spin-polarised): 28 s on 16 vCPUs (AMD EPYC).", "phono3py and FourPhonon, phonon Boltzmann transport with three-phonon scattering and randomly sampled four-phonon processes, after a fit of force constants to given forces (8 atoms, 1,377 three-phonon q-points): 6.1 min on 16 vCPUs (AMD EPYC).", "Together these used 12 vCPU-hours."]}}